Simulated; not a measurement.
{"formula": "Ca5P4", "space_group": "Cmce", "property": "orbital make-up of the electronic states", "method": {"name": "r²SCAN, with Löwdin's projections of the states", "program": "our DFT code", "known_error": "In our tests on 61 crystals, our DFT code and VASP agreed within 0.05 eV on a centre and 1 point on a share nine times in ten, but another choice of orbitals often changes a share by 10 to 60% of itself, and typically moves a centre by 0.1 eV, or by 0.3 for an early metal's d and 0.7 for a metal's p."}, "notes": ["Our DFT code projects the states on free atoms' orbitals, made orthogonal by Löwdin's method, and our own script averages over energy, so counts and shares are approximate.", "A shell's centre is the mean energy of the middle 80% of its filled states, over all its element's atoms, and its marks are the means around their 10% and 90% points. Its count includes its share of the bonds, so a formally empty shell has one too.", "Energies are from the valence-band top, and states are counted down to −17 eV. A shell may have gaps between its marks, so its centre is a mean and needn't be a level. Weight in a distant band can pull a mark far out, and the centre too.", "The shares of the highest filled and the lowest empty state are means over any states that are degenerate with them. Those within 0.3 eV can differ, since a flatter band nearby can outweigh that state.", "The rest of the states lies in shells that aren't named, such as most elements' outer s, or in no orbital, as between the atoms. Most metals' empty p shells aren't projected on, so their neighbours' counts and shares take in part of that weight.", "The empty d shell of Ca is projected on for the shares, and not for the counts.", "The d shell of Ca is wide enough to take in part of the neighbours' states, so its weight in the filled states can be too high."], "structure": {"cell": {"a": 14.908, "b": 7.499, "c": 7.533}, "sites": [["Ca", "4a", 0, 0, 0], ["Ca", "16g", 0.147, 0.1688, 0.3364], ["P", "8d", 0.1962, 0, 0], ["P", "8f", 0, 0.1076, 0.6073]], "relaxed_in": "r²SCAN", "starting_structure": "a calculated one from the Open Quantum Materials Database"}, "values": {"filled_shells": {"P 3p": {"electrons_per_atom": 4.7, "centre_eV": -2.0, "lower_mark_eV": -3.9, "upper_mark_eV": -0.6}}, "shares_within_0.3_eV_of_the_valence_band_top_percent": {"P 3p": 80, "Ca 3d": 16, "the rest": 4}, "shares_within_0.3_eV_of_the_conduction_band_bottom_percent": {"Ca 3d": 49, "P 3p": 30, "the rest": 21}, "shares_of_the_highest_filled_state_percent": {"P 3p": 80, "Ca 3d": 18, "the rest": 2}, "shares_of_the_lowest_empty_state_percent": {"Ca 3d": 46, "P 3p": 30, "the rest": 24}}, "ground_state": {"method": "r²SCAN", "program": "our DFT code", "energy_above_hull_meV_per_atom": 0, "magnetic_order": "none"}, "notes_on_the_results": {"notes": ["The remaining notes are on the crystal's structure and ground state.", "At its size, the gap in r²SCAN is typically 20 to 40% too narrow, by our tests, and can be under half the real one."]}, "run_times": {"this_property": ["Our DFT code, r²SCAN single point with density of states, 2 runs (18 atoms, 100 k-points, 648-point k-mesh for the density of states): 38 to 43 s each on 16 vCPUs (AMD EPYC).", "Of these, the runs added for the analysis of the shells (methods run: r²SCAN) used 11 vCPU-minutes.", "Of these, the runs added for the analysis of the band edges (methods run: r²SCAN) used 10 vCPU-minutes.", "A calculation may also rest on runs that weren't added for it."]}}